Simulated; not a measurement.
{"formula": "Y5AgSi2", "space_group": "I4/mcm", "property": "electric field gradients and quadrupole couplings", "method": {"name": "r²SCAN", "program": "dft", "known_error": "In our tests on 74 crystals, 83 quadrupole couplings of various elements lay typically 10% from the measured ones, and within 25% four times in five, though small ones can be far off."}, "notes": ["The gradients are for atoms at rest. Vzz is the tensor's principal value of largest size. A site's number counts its element's sites in the structure's order."], "caution": "Some of these results are doubtful; see the notes after them.", "structure": {"cell": {"a": 7.505, "c": 14.39}, "sites": [["Y", "4c", 0, 0, 0], ["Y", "16l", 0.1715, 0.6715, 0.1405], ["Ag", "4a", 0, 0, 0.25], ["Si", "8h", 0.3775, 0.8775, 0]], "relaxed_in": "r²SCAN", "starting_structure": "a calculated one from the Alexandria database"}, "values": {"sites": {"Y1": {"Vzz_1e21_V_per_m2": 11.4, "asymmetry": 0.0}, "Y2": {"Vzz_1e21_V_per_m2": -1.46, "asymmetry": 0.9}, "Ag": {"Vzz_1e21_V_per_m2": -6.06, "asymmetry": 0.0, "Vzz_axis": "along c"}, "Si": {"Vzz_1e21_V_per_m2": 2.77, "asymmetry": 0.48}}}, "ground_state": {"method": "r²SCAN", "program": "dft", "energy_above_hull_meV_per_atom": 35, "magnetic_order": "none"}, "notes_on_the_results": {"notes": ["By Löwdin's projections, Ag's d orbitals hold 9.71 electrons, and dxy + dx²−y² − (dxz + dyz)/2 − dz² is 0.00, with z along the axis of Vzz. These counts move charge from anions to cations, so they compare only between sites with like neighbours, and to about 0.03 electron. A positive imbalance makes Vzz more positive, but uneven p orbitals, which aren't counted, often outweigh it.", "At Y1, Y2 and Si, a coarser mesh of k-points may change the gradient by up to a quarter, or by 0.04 × 10²¹ V/m² where it is small.", "Where the asymmetry is near 1, Vzz's sign and axis say little."]}, "run_times": {"this_property": ["r²SCAN single point with electric field gradients (16 atoms, 432 k-points): 12 s on 16 vCPUs (AMD EPYC).", "r²SCAN single point with electric field gradients (16 atoms, 245 k-points): 23 s on 4 vCPUs (AMD EPYC).", "r²SCAN single point (16 atoms, 245 k-points): 35 s on 4 vCPUs (AMD EPYC).", "Together these used 7.1 vCPU-minutes."]}}